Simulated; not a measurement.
{"formula": "BaCo(SO4)2", "space_group": "P-1", "property": "infrared spectrum", "method": {"name": "r²SCAN+U (U = 2.3 eV on Co), from the harmonic vibrations at Γ and the Born charges, with those charges from Berry phases, and with the electronic permittivity in HSE06", "program": "dft", "known_error": "In our tests of r²SCAN on 200 measured infrared and Raman lines of 41 crystals, half of the frequencies were within 1.6% and nine in ten within 7%, soft ones worst, but no intensity was compared with a measurement; none of those tests was on a magnet."}, "notes": ["In our tests HSE06's electronic permittivity was 5% below the measured one in MnO, and 7 to 25% below PBEsol+U's in four oxides.", "By symmetry, the optical modes are 15Ag, seen in Raman spectra alone; and 18Au, seen in infrared spectra alone.", "Only a few kinds of bond are examined in naming a mode's motion, so it may also stretch others.", "The lines are at their harmonic, transverse frequencies. Stability away from Γ wasn't calculated. Intensities are areas, averaged over directions and for a mole of the formula as it's written. A relative one has the largest as 100, and is null where symmetry forbids the line. Only the main shares of the kinetic energy are given.", "The remaining notes are on the crystal's structure and ground state.", "The crystal's structure is within 0.1 Å of space group C2/m.", "In our tests on oxides, the gap in r²SCAN with a U missed measured ones by 0.5 eV on average, and was about as often too wide as too narrow.", "r²SCAN+U can choose the wrong magnetic order, or give one to a crystal that really has none.", "With a U, an order of the d orbitals can distort a crystal far more than it really does."], "caution": "Some of these results are doubtful; see the notes after them.", "values": {"infrared_active_lines": 18, "strongest_line_cm-1": 1064, "its_intensity_km_per_mol": 2037, "total_intensity_km_per_mol": 7523, "highest_polar_longitudinal_frequency_cm-1": 1276, "lines": [{"frequency_cm-1": 53, "symmetry": "Au", "relative_intensity": 3, "raman_active": false, "kinetic_energy": "O 64%, Ba 30%"}, {"frequency_cm-1": 66, "symmetry": "Au", "relative_intensity": 2, "raman_active": false, "kinetic_energy": "Ba 61%, O 18%"}, {"frequency_cm-1": 94, "symmetry": "Au", "relative_intensity": 0, "raman_active": false, "kinetic_energy": "O 42%, Ba 28%, Co 28%"}, {"frequency_cm-1": 100, "symmetry": "Ag", "relative_intensity": null, "raman_active": true, "kinetic_energy": "O 99%", "motion": "turns SO₄ groups"}, {"frequency_cm-1": 133, "symmetry": "Au", "relative_intensity": 6, "raman_active": false, "kinetic_energy": "O 58%, Ba 30%"}, {"frequency_cm-1": 139, "symmetry": "Ag", "relative_intensity": null, "raman_active": true, "kinetic_energy": "O 76%, S 24%", "motion": "shifts SO₄ groups"}, {"frequency_cm-1": 140, "symmetry": "Ag", "relative_intensity": null, "raman_active": true, "kinetic_energy": "O 71%, S 29%", "motion": "shifts SO₄ groups"}, {"frequency_cm-1": 149, "symmetry": "Ag", "relative_intensity": null, "raman_active": true, "kinetic_energy": "O 74%, S 26%", "motion": "shifts SO₄ groups"}, {"frequency_cm-1": 184, "symmetry": "Au", "relative_intensity": 10, "raman_active": false, "kinetic_energy": "O 65%, Co 22%"}, {"frequency_cm-1": 187, "symmetry": "Au", "relative_intensity": 3, "raman_active": false, "kinetic_energy": "O 43%, Ba 34%, Co 19%"}, {"frequency_cm-1": 211, "symmetry": "Au", "relative_intensity": 8, "raman_active": false, "kinetic_energy": "O 58%, Co 39%"}, {"frequency_cm-1": 221, "symmetry": "Ag", "relative_intensity": null, "raman_active": true, "kinetic_energy": "O 97%", "motion": "turns SO₄ groups"}, {"frequency_cm-1": 233, "symmetry": "Au", "relative_intensity": 11, "raman_active": false, "kinetic_energy": "Co 68%, O 25%"}, {"frequency_cm-1": 285, "symmetry": "Ag", "relative_intensity": null, "raman_active": true, "kinetic_energy": "O 83%, S 17%", "motion": "turns SO₄ groups"}, {"frequency_cm-1": 310, "symmetry": "Au", "relative_intensity": 9, "raman_active": false, "kinetic_energy": "Co 56%, O 39%", "motion": "stretches Co–O"}, {"frequency_cm-1": 435, "symmetry": "Ag", "relative_intensity": null, "raman_active": true, "kinetic_energy": "O 100%", "motion": "bends SO₄ groups"}, {"frequency_cm-1": 440, "symmetry": "Au", "relative_intensity": 2, "raman_active": false, "kinetic_energy": "O 99%", "motion": "bends SO₄ groups"}, {"frequency_cm-1": 478, "symmetry": "Au", "relative_intensity": 0, "raman_active": false, "kinetic_energy": "O 99%", "motion": "bends SO₄ groups"}, {"frequency_cm-1": 481, "symmetry": "Ag", "relative_intensity": null, "raman_active": true, "kinetic_energy": "O 100%", "motion": "bends SO₄ groups"}, {"frequency_cm-1": 584, "symmetry": "Au", "relative_intensity": 6, "raman_active": false, "kinetic_energy": "O 75%, S 25%", "motion": "bends SO₄ groups"}, {"frequency_cm-1": 588, "symmetry": "Ag", "relative_intensity": null, "raman_active": true, "kinetic_energy": "O 75%, S 25%", "motion": "bends SO₄ groups"}, {"frequency_cm-1": 598, "symmetry": "Ag", "relative_intensity": null, "raman_active": true, "kinetic_energy": "O 73%, S 27%", "motion": "bends SO₄ groups"}, {"frequency_cm-1": 599, "symmetry": "Au", "relative_intensity": 6, "raman_active": false, "kinetic_energy": "O 72%, S 27%", "motion": "bends SO₄ groups"}, {"frequency_cm-1": 656, "symmetry": "Au", "relative_intensity": 13, "raman_active": false, "kinetic_energy": "O 75%, S 24%", "motion": "bends SO₄ groups"}, {"frequency_cm-1": 667, "symmetry": "Ag", "relative_intensity": null, "raman_active": true, "kinetic_energy": "O 83%, S 17%", "motion": "bends SO₄ groups"}, {"frequency_cm-1": 994, "symmetry": "Au", "relative_intensity": 5, "raman_active": false, "kinetic_energy": "O 96%", "motion": "stretches S–O symmetrically"}, {"frequency_cm-1": 999, "symmetry": "Ag", "relative_intensity": null, "raman_active": true, "kinetic_energy": "O 96%", "motion": "stretches S–O symmetrically"}, {"frequency_cm-1": 1043, "symmetry": "Ag", "relative_intensity": null, "raman_active": true, "kinetic_energy": "O 57%, S 43%", "motion": "stretches S–O antisymmetrically"}, {"frequency_cm-1": 1051, "symmetry": "Au", "relative_intensity": 95, "raman_active": false, "kinetic_energy": "O 56%, S 44%", "motion": "stretches S–O antisymmetrically"}, {"frequency_cm-1": 1064, "symmetry": "Au", "relative_intensity": 100, "raman_active": false, "kinetic_energy": "O 56%, S 44%", "motion": "stretches S–O antisymmetrically"}, {"frequency_cm-1": 1085, "symmetry": "Ag", "relative_intensity": null, "raman_active": true, "kinetic_energy": "O 57%, S 43%", "motion": "stretches S–O antisymmetrically"}, {"frequency_cm-1": 1185, "symmetry": "Au", "relative_intensity": 89, "raman_active": false, "kinetic_energy": "O 61%, S 39%", "motion": "stretches S–O antisymmetrically"}, {"frequency_cm-1": 1220, "symmetry": "Ag", "relative_intensity": null, "raman_active": true, "kinetic_energy": "O 57%, S 43%", "motion": "stretches S–O antisymmetrically"}]}, "structure": {"cell": {"a": 4.86, "b": 4.881, "c": 7.813, "alpha": 85.57, "beta": 85.09, "gamma": 65.11}, "sites": [["Ba", "1a", 0, 0, 0], ["Co", "1b", 0, 0, 0.5], ["S", "2i", 0.3742, 0.3754, 0.2905], ["O", "2i", 0.2396, 0.7107, 0.301], ["O", "2i", 0.2464, 0.2435, 0.4308], ["O", "2i", 0.2909, 0.7442, 0.6984], ["O", "2i", 0.3183, 0.3111, 0.1167]], "relaxed_in": "r²SCAN+U (U = 2.3 eV on Co)", "starting_structure": "a calculated one, made by putting other elements into a structure from the Materials Project or the Crystallography Open Database and relaxing it with the learned potential PET-OMat"}, "ground_state": {"method": "r²SCAN+U", "program": "dft", "energy_above_hull_meV_per_atom": 19, "magnetic_order": "antiferromagnetic"}, "notes_on_the_results": {"notes": ["The second strongest line, at 1051 cm⁻¹, is 95% as strong as the strongest, so a small error could make them change places.", "The Born charges, as means over directions and each element's atoms, are 2.73 for Ba, 2.47 for Co, 3.75 for S and −1.59 for O. A line's dipole needn't follow from the mean Born charges, since their principal values run from −2.73 to −0.88 for O.", "The remaining notes are on the crystal's structure and ground state.", "The crystal's relaxation began in space group C2/m with 12 atoms in the primitive cell, and didn't keep that symmetry."]}, "run_times": {"this_property": ["r²SCAN+U finite-difference Γ-point phonons with their ground state (24 atoms, 45 k-points, spin-polarised): 8.7 min on one H100 GPU.", "r²SCAN+U single point with Berry-phase polarisation, 29 runs (24 atoms, 45 k-points, spin-polarised): 3.5 to 11 min each on 4 vCPUs, summing to 2.9 h.", "r²SCAN+U single point with Berry-phase polarisation, 7 runs (24 atoms, 45 k-points, spin-polarised): 72 s to 3.3 min each on 16 vCPUs, summing to 14 min.", "r²SCAN+U single point with Berry-phase polarisation (24 atoms, 45 k-points, spin-polarised): 15 s on one H100 GPU.", "HSE06 single point (24 atoms, 12 k-points, spin-polarised): 5.2 min on 16 vCPUs (AMD EPYC).", "HSE06 DFPT permittivity and Born charges with their ground state (24 atoms, 12 k-points, spin-polarised): 8.8 min on 32 vCPUs (AMD EPYC).", "Together these used 21 vCPU-hours and 9.0 min of an H100."]}}